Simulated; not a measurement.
{"material": "amorphous SiO₂/largely crystalline HfO₂ with an oxide layer of 75% Nb and 25% Ca", "family": "dipole layers between amorphous silica and largely crystalline hafnia", "design": {"dopant": "Ca", "codopant": "Nb", "share": 75}, "added_cations_1e14_per_cm2": {"Ca": 1.81, "Nb": 5.44}, "method": "Learned potentials made this structure. NEP89 quenched the two films, and PET-MAD relaxed them, and then, with every mass set to 25 u, melted the middle of the stack at 5000 K, held it at 3200 K for 4.5 ps, cooled it to 1400 K in 9 ps and then to 100 K, and relaxed it. r²SCAN at 500 eV (PAW, Γ point, dipole correction) then relaxed it for up to 12 steps, towards 0.12 eV/Å. Atoms tagged 0 stayed where the potentials put them, and those tagged 2 moved as one body. The undoped stacks' and crystalline oxides' values were calculated beforehand in the DFT code, with the same PAW files. A threshold shift is the vacuum step of a blank, which is the same stack with a layer of HfO₂, less this stack's.", "check_against_measurements": "This method missed its check: for six elements, differences between mean shifts were 0.32 V off, where 0.25 was allowed and predicting no change gives 0.44. That supports a large change's direction, and not its size. The other quantities are unchecked. No measured shift was compared for Ca. No measured shift was compared for Nb.", "limits": "There is no silicon channel, gate metal or fixed charge, and the layer was put at the interface by hand. The potentials have no explicit long-range electrostatics. PET-MAD's energies favour large dipoles more than r²SCAN's do, so it probably exaggerates differences between layers. The slab's free faces can set its gap. The melt's height is fixed by an assumed volume for each oxide, which the added thickness mostly repeats.", "note": "This is one small glass. Its step scatters from glass to glass by 0.6 to 1.2 V, depending on the layer, so only the mean of many is a prediction. A state's shares are as the DFT code divides it among the atoms, and another division would give other shares.", "zero_of_the_shifts": "The blank only adds HfO₂ to HfO₂, which should shift nothing, yet its vacuum step lies 0.26 ± 0.05 V from that of the stack with no layer, for an unknown cause. So the zero of these shifts is unsure by about that much, and those from the blank were mostly more negative than the measured ones.", "threshold_shift_of_all_cells_V": {"mean": -0.289, "standard_error": 0.073, "cells": 126, "mean_from_the_stack_with_no_layer": -0.029}, "r2SCAN": {"vacuum_step_hafnia_less_silica_eV": -1.172, "slab_gap_eV": 3.382, "highest_filled_state_shares": {"Si": 0.0, "O": 0.95, "Hf": 0.04, "Ca": 0.0, "Nb": 0.0}, "lowest_empty_state_shares": {"Si": 0.0, "O": 0.31, "Hf": 0.03, "Ca": 0.0, "Nb": 0.66}, "threshold_shift_V": -0.354, "largest_force_left_eV_per_angstrom": 0.081, "dopants": {"Ca": {"effective_coordination_number": 4.03, "oxygen_bond_angstrom": 2.31, "share_of_its_oxygens_on_Si": 0.0, "share_of_its_oxygens_on_Hf": 0.75}, "Nb": {"effective_coordination_number": 4.97, "oxygen_bond_angstrom": 1.936, "share_of_its_oxygens_on_Si": 0.18, "share_of_its_oxygens_on_Hf": 0.64}}, "Si_O_Si_bridges": 45, "oxygens_on_one_Si": 6, "O_O_bonds": 0}, "structure_from_the_learned_potentials": {"cell_angstrom": [10.5, 10.5, 30.0], "elements": "Si Si O O Si O Si O Si Si O O O O O O Si O O Si O O Si O O O O O Si O O O O Si O O Si Si O O Si O Si Si O O Si Si O O O O O O Si O O O O O O O Si O O Si O Si Si O O Si O O O Hf Hf O Hf Hf O Hf Hf O O O O O O Hf O O O O O O O O O Hf Hf O O O Hf Hf O O O Hf O O O O Hf O Hf O O Hf Hf O Hf Hf Hf Hf O O O O O Hf O Hf O O O O O Hf O O O Hf O O Ca O O Nb O O Nb O O O Nb O O Nb Ca O O O Nb O O O Nb", "tags": "1010111100011110001000011011000000011001111000111010100111000110000100011122122211121221221112212221211211121222212111221211212111222211212111221111111111111111111111111", "positions_angstrom": [[0.291, 3.809, 13.606], [3.743, 7.962, 6.412], [10.321, 0.035, 12.926], [6.683, 7.696, 8.307], [10.042, 4.936, 10.958], [1.268, 7.916, 9.702], [6.099, 9.509, 12.259], [2.734, 5.657, 9.479], [7.82, 4.75, 7.465], [2.595, 2.684, 7.741], [5.491, 1.182, 6.578], [0.522, 1.632, 11.086], [4.791, 5.401, 12.672], [5.145, 0.145, 12.974], [6.034, 9.823, 10.644], [7.615, 5.301, 8.983], [2.109, 6.927, 8.721], [10.08, 1.79, 8.577], [6.298, 6.545, 10.788], [6.416, 6.373, 9.191], [4.412, 10.348, 8.54], [3.906, 3.559, 8.06], [4.159, 0.345, 7.004], [7.176, 6.134, 13.4], [5.479, 8.063, 12.636], [9.396, 4.462, 7.301], [4.037, 2.693, 12.895], [4.267, 1.201, 10.773], [6.806, 7.455, 6.695], [1.114, 6.364, 7.589], [6.284, 1.548, 9.075], [2.072, 2.208, 9.177], [2.573, 7.153, 5.56], [4.028, 4.717, 9.181], [5.128, 5.672, 8.528], [0.311, 4.011, 9.865], [10.136, 7.936, 9.819], [6.64, 1.864, 7.509], [7.368, 5.939, 6.439], [0.554, 4.476, 15.029], [1.007, 1.131, 12.549], [0.407, 4.868, 12.357], [9.031, 10.136, 11.951], [9.496, 8.738, 6.767], [3.752, 9.564, 6.112], [1.523, 3.654, 7.068], [3.987, 1.125, 12.36], [0.571, 2.421, 9.688], [4.246, 3.985, 10.571], [0.493, 5.216, 5.372], [6.295, 3.355, 11.872], [6.892, 3.44, 7.232], [1.196, 2.457, 13.466], [9.544, 8.254, 8.328], [1.056, 6.641, 5.997], [9.789, 6.459, 10.443], [9.588, 9.105, 10.82], [8.414, 1.077, 11.416], [3.296, 7.754, 7.976], [2.926, 1.389, 6.851], [8.011, 1.134, 7.112], [0.945, 5.566, 17.322], [4.792, 3.893, 12.065], [10.473, 7.84, 5.815], [5.292, 7.533, 6.079], [9.605, 1.288, 7.084], [10.063, 10.273, 6.702], [5.278, 0.462, 9.758], [0.107, 3.94, 6.364], [7.954, 8.522, 6.225], [10.096, 2.412, 5.975], [5.98, 6.529, 12.398], [6.026, 3.968, 19.107], [0.442, 9.295, 20.897], [1.867, 4.06, 22.811], [8.587, 0.559, 24.193], [6.954, 2.154, 19.196], [4.585, 7.565, 22.618], [3.34, 0.561, 24.203], [6.001, 2.31, 23.092], [8.431, 9.25, 20.937], [7.264, 6.004, 15.428], [1.567, 2.152, 18.854], [9.838, 4.063, 22.607], [0.425, 2.189, 20.989], [9.837, 0.562, 22.611], [4.636, 2.314, 24.569], [6.298, 6.125, 17.323], [4.586, 0.565, 22.615], [0.754, 5.811, 23.093], [5.125, 1.642, 16.003], [0.938, 3.996, 19.422], [8.063, 0.379, 19.064], [9.835, 7.562, 22.608], [1.866, 7.563, 22.813], [9.318, 3.153, 13.517], [9.884, 2.314, 24.567], [7.444, 9.312, 24.617], [7.444, 5.807, 24.622], [7.028, 9.254, 19.489], [6.001, 9.311, 23.095], [0.131, 2.84, 17.327], [3.196, 2.431, 20.282], [2.194, 2.311, 24.628], [9.544, 7.52, 20.544], [9.587, 0.559, 20.534], [3.13, 9.34, 20.768], [2.195, 9.312, 24.627], [8.059, 7.605, 19.022], [3.339, 7.561, 24.204], [7.116, 0.561, 22.801], [4.586, 4.068, 22.617], [1.866, 0.561, 22.814], [3.62, 6.585, 16.257], [0.753, 2.311, 23.096], [5.702, 2.14, 20.928], [7.15, 5.724, 19.14], [5.751, 5.98, 20.728], [9.885, 9.307, 24.567], [8.59, 7.558, 24.194], [9.761, 4.081, 20.507], [7.443, 2.309, 24.616], [4.198, 0.633, 20.557], [4.255, 7.631, 20.501], [0.752, 9.31, 23.096], [1.788, 5.856, 19.259], [7.116, 4.061, 22.802], [3.21, 5.854, 20.819], [2.783, 2.119, 17.144], [0.402, 0.508, 19.027], [7.113, 7.559, 22.809], [3.339, 4.061, 24.204], [9.885, 5.808, 24.564], [8.589, 4.058, 24.192], [0.494, 5.91, 20.954], [2.919, 0.358, 18.9], [4.636, 5.812, 24.579], [5.681, 9.393, 20.972], [2.193, 5.812, 24.624], [4.358, 4.178, 20.335], [7.698, 9.506, 12.67], [8.491, 2.464, 20.433], [4.638, 9.314, 24.573], [5.999, 5.809, 23.1], [0.349, 7.594, 18.977], [9.048, 6.447, 16.108], [3.372, 4.338, 16.363], [2.504, 0.493, 12.598], [8.671, 4.112, 11.223], [9.971, 4.438, 16.785], [7.165, 2.01, 13.979], [6.159, 7.79, 15.468], [1.63, 9.224, 19.154], [1.45, 9.334, 17.369], [5.678, 4.345, 15.414], [8.25, 4.102, 15.716], [7.979, 2.694, 12.299], [7.339, 2.208, 17.247], [5.416, 0.66, 18.755], [6.721, 2.817, 15.603], [0.354, 7.606, 16.578], [3.378, 4.643, 18.615], [4.157, 9.483, 16.6], [5.408, 8.091, 18.777], [4.11, 0.713, 17.234], [8.482, 5.728, 20.756], [8.834, 4.605, 18.505], [2.869, 7.628, 18.945], [4.951, 7.627, 16.831]]}, "structure_after_r2SCAN": {"cell_angstrom": [10.5, 10.5, 30.0], "elements": "Si Si O O Si O Si O Si Si O O O O O O Si O O Si O O Si O O O O O Si O O O O Si O O Si Si O O Si O Si Si O O Si Si O O O O O O Si O O O O O O O Si O O Si O Si Si O O Si O O O Hf Hf O Hf Hf O Hf Hf O O O O O O Hf O O O O O O O O O Hf Hf O O O Hf Hf O O O Hf O O O O Hf O Hf O O Hf Hf O Hf Hf Hf Hf O O O O O Hf O Hf O O O O O Hf O O O Hf O O Ca O O Nb O O Nb O O O Nb O O Nb Ca O O O Nb O O O Nb", "tags": "1010111100011110001000011011000000011001111000111010100111000110000100011122122211121221221112212221211211121222212111221211212111222211212111221111111111111111111111111", "positions_angstrom": [[0.261, 3.843, 13.631], [3.743, 7.962, 6.412], [10.31, 0.082, 12.902], [6.683, 7.696, 8.307], [10.049, 4.952, 10.964], [1.269, 7.924, 9.697], [6.093, 9.543, 12.254], [2.732, 5.659, 9.475], [7.82, 4.75, 7.465], [2.595, 2.684, 7.741], [5.491, 1.182, 6.578], [0.522, 1.691, 11.098], [4.756, 5.447, 12.634], [5.154, 0.191, 12.968], [6.046, 9.85, 10.641], [7.615, 5.301, 8.983], [2.109, 6.927, 8.721], [10.08, 1.79, 8.577], [6.3, 6.571, 10.779], [6.416, 6.373, 9.191], [4.412, 10.348, 8.54], [3.906, 3.559, 8.06], [4.159, 0.345, 7.004], [7.126, 6.239, 13.399], [5.426, 8.111, 12.589], [9.396, 4.462, 7.301], [4.044, 2.726, 12.884], [4.257, 1.211, 10.766], [6.806, 7.455, 6.695], [1.114, 6.364, 7.589], [6.284, 1.548, 9.075], [2.072, 2.208, 9.177], [2.573, 7.153, 5.56], [4.028, 4.717, 9.181], [5.128, 5.672, 8.528], [0.306, 4.036, 9.852], [10.137, 7.953, 9.823], [6.64, 1.864, 7.509], [7.368, 5.939, 6.439], [0.505, 4.564, 15.035], [1.003, 1.182, 12.557], [0.407, 4.88, 12.366], [9.018, 10.172, 11.937], [9.496, 8.738, 6.767], [3.752, 9.564, 6.112], [1.523, 3.654, 7.068], [3.986, 1.16, 12.357], [0.571, 2.446, 9.682], [4.209, 3.98, 10.567], [0.493, 5.216, 5.372], [6.291, 3.428, 11.824], [6.892, 3.44, 7.232], [1.178, 2.493, 13.502], [9.544, 8.254, 8.328], [1.056, 6.641, 5.997], [9.794, 6.481, 10.461], [9.583, 9.136, 10.811], [8.392, 1.113, 11.427], [3.296, 7.754, 7.976], [2.926, 1.389, 6.851], [8.011, 1.134, 7.112], [0.829, 5.828, 17.283], [4.784, 3.93, 12.05], [10.473, 7.84, 5.815], [5.292, 7.533, 6.079], [9.605, 1.288, 7.084], [10.063, 10.273, 6.702], [5.272, 0.472, 9.758], [0.107, 3.94, 6.364], [7.954, 8.522, 6.225], [10.096, 2.412, 5.975], [5.94, 6.58, 12.373], [5.883, 4.266, 19.105], [0.277, 9.575, 20.871], [1.685, 4.354, 22.79], [8.405, 0.853, 24.171], [6.789, 2.448, 19.194], [4.403, 7.859, 22.596], [3.158, 0.855, 24.181], [5.819, 2.605, 23.071], [8.263, 9.536, 20.929], [7.165, 6.219, 15.426], [1.402, 2.428, 18.85], [9.656, 4.357, 22.585], [0.261, 2.467, 20.954], [9.655, 0.856, 22.589], [4.454, 2.609, 24.547], [6.196, 6.397, 17.291], [4.404, 0.859, 22.593], [0.572, 6.105, 23.071], [4.979, 1.926, 16.023], [0.805, 4.289, 19.43], [7.888, 0.669, 19.065], [9.653, 7.856, 22.586], [1.684, 7.857, 22.791], [9.295, 3.172, 13.544], [9.702, 2.608, 24.545], [7.262, 9.606, 24.595], [7.262, 6.101, 24.6], [6.875, 9.536, 19.482], [5.819, 9.605, 23.073], [-0.04, 3.1, 17.377], [3.043, 2.725, 20.268], [2.011, 2.606, 24.606], [9.384, 7.807, 20.521], [9.416, 0.851, 20.512], [2.962, 9.624, 20.724], [2.013, 9.606, 24.606], [7.912, 7.893, 19.007], [3.157, 7.856, 24.183], [6.934, 0.855, 22.78], [4.404, 4.363, 22.596], [1.684, 0.856, 22.793], [3.524, 6.869, 16.223], [0.571, 2.605, 23.075], [5.539, 2.427, 20.913], [7.006, 6.009, 19.132], [5.592, 6.286, 20.709], [9.703, 9.602, 24.546], [8.408, 7.852, 24.172], [9.606, 4.371, 20.478], [7.261, 2.603, 24.594], [4.038, 0.927, 20.537], [4.104, 7.91, 20.472], [0.57, 9.605, 23.074], [1.636, 6.139, 19.248], [6.934, 4.355, 22.781], [3.047, 6.136, 20.804], [2.616, 2.404, 17.134], [0.238, 0.773, 19.013], [6.931, 7.853, 22.787], [3.157, 4.355, 24.182], [9.703, 6.103, 24.542], [8.407, 4.353, 24.17], [0.328, 6.213, 20.929], [2.758, 0.656, 18.888], [4.454, 6.106, 24.557], [5.51, 9.678, 20.946], [2.011, 6.106, 24.602], [4.203, 4.471, 20.316], [7.694, 9.53, 12.67], [8.334, 2.758, 20.411], [4.456, 9.608, 24.552], [5.817, 6.103, 23.078], [0.198, 7.876, 18.947], [8.964, 6.661, 16.081], [3.186, 4.623, 16.349], [2.497, 0.537, 12.607], [8.684, 4.126, 11.232], [9.846, 4.689, 16.755], [7.073, 2.182, 13.994], [6.075, 8.019, 15.402], [1.485, 9.508, 19.148], [1.339, 9.614, 17.354], [5.576, 4.582, 15.397], [8.161, 4.315, 15.68], [7.954, 2.738, 12.313], [7.194, 2.493, 17.251], [5.246, 0.964, 18.726], [6.599, 3.048, 15.592], [0.233, 7.88, 16.571], [3.24, 4.931, 18.597], [4.08, 9.758, 16.572], [5.269, 8.36, 18.737], [3.934, 0.987, 17.212], [8.32, 6.01, 20.742], [8.698, 4.895, 18.484], [2.716, 7.902, 18.935], [4.858, 7.907, 16.773]]}, "run_times": ["melt and quench of 2 cells with the learned potential PET-MAD, 64 runs (169 atoms): 3,051 to 6,367 s each on 4 vCPUs (AMD EPYC).", "r²SCAN relaxation, 128 runs (169 atoms): 98 to 828 s each on 16 vCPUs (AMD EPYC, Intel Xeon).", "HSE06 single point, 3 runs (169 atoms): 492 to 898 s each on 16 vCPUs (AMD EPYC, Intel Xeon)."]}